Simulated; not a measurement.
{"formula": "ScSbSe3", "space_group": "P2_1/m", "property": "large polarons", "method": {"name": "r²SCAN+rVV10, by Fröhlich's model and Feynman's solution of it, from the band masses, the Born charges and the vibrations at Γ, with the response to a field in r²SCAN", "program": "dft", "known_error": "In our tests on six simple semiconductors and halides, the electrons' coupling lay within 20% of the value that follows from measurements in five (listed by Devreese, arXiv:cond-mat/0004497) and was half of it in CuCl (whose measured phonon we took from memory), and holes, edges of d or f bands and compounds of Pb, Bi or Po weren't tested."}, "notes": ["Spin–orbit coupling is left out. Where an edge is made of the levels of Sb or Se, other than s levels, it can change that carrier's mass severalfold, and the other values change with the mass.", "Masses are in electron masses, at the polar phonons' energy from each band edge, and α is the Fröhlich coupling. The model leaves out short-range forces, which can trap a carrier whatever its α.", "Here k is in the reciprocal vectors of the cell that is given.", "The remaining notes are on the crystal's structure and ground state.", "Without spin–orbit coupling, a narrow gap in r²SCAN+rVV10 of a compound of Sb, Te, Hg or Tl can be too wide as well as too narrow."], "caution": "Some of these results are doubtful; see the notes after them.", "values": {"electron_frohlich_coupling": null, "electron_polaron_binding_meV": null, "electron_polaron_mass_m_e": null, "hole_frohlich_coupling": 0.932, "hole_polaron_binding_meV": 25, "hole_polaron_mass_m_e": 0.67, "mean_longitudinal_polar_phonon_meV": 27}, "structure": {"cell": {"a": 7.007, "b": 3.888, "c": 9.657, "beta": 89.94}, "sites": [["Sc", "2e", 0.0688, 0.25, 0.326], ["Sb", "2e", 0.4195, 0.25, 0.7017], ["Se", "2e", 0.0876, 0.25, 0.8323], ["Se", "2e", 0.397, 0.25, 0.1587], ["Se", "2e", 0.7772, 0.25, 0.5095]], "relaxed_in": "r²SCAN+rVV10", "starting_structure": "a calculated one from the Alexandria database"}, "ground_state": {"method": "r²SCAN+rVV10", "program": "dft", "energy_above_hull_meV_per_atom": 27, "magnetic_order": "none"}, "notes_on_the_results": {"notes": ["ε∞ is 9.57 and ε₀ is 19.1, and 1/ε∞ − 1/ε₀, as a mean over directions, is 0.0489. The longitudinal polar modes that screen most lie between 15 and 35 meV.", "Electrons, at a point near k = (0.02, 0, 0.26): the conductivity mass is 0.75, and α uses ⟨√m⟩² = 1.1. Summed over the polar modes, α is 1.10, and with a mean phonon of 26 meV the length √(ħ/2mω) is 11.6 Å. The polaron is bound by 29.2 meV, and its mass is 1.0. With the band's anisotropy, the coupling adds to the polaron's mass, to first order, as α = 1.65 would in a round band. By direction and band, the masses run from about 0.37 to 52 or more, so one mass stands for them only roughly. The band is no ellipsoid, and by a rough estimate its warping could change the polaron's mass by over a fifth. None of these numbers for the electrons counts as a value, since in some directions their band turns back short of the energy at which its mass is fitted, so that the fitted masses jump from one direction to the next.", "Holes, at the zone-boundary point k = (0.5, 0, 0): the conductivity mass is 0.55, and α uses ⟨√m⟩² = 0.67. Summed over the polar modes, α is 0.93, and with a mean phonon of 27 meV the length √(ħ/2mω) is 14.7 Å. The polaron is bound by 25.0 meV, and its mass is 0.67. With the band's anisotropy, the coupling adds to the polaron's mass, to first order, as α = 1.09 would in a round band. By direction and band, the masses run from about 0.32 to 1.8 or more, so one mass stands for them only roughly.", "Each band within 0.12 eV of an edge is calculated out to 0.4 Å⁻¹ from it, and interpolated smoothly between the calculated directions. The conductivity mass is from the carriers' mean squared speed in those bands, by Boltzmann's weights. Their kT is set to two fifths of the phonons' energy, so that a parabolic band's current would be carried at that energy.", "For the coupling and the range of masses, a band is taken as a parabola in each direction, which understates α and the polaron's mass where it flattens further out. Where it doesn't reach the phonons' energy, the parabola is fitted where it comes nearest to that, and is rough. In the coupling, a split-off band counts by its Boltzmann factor at 300 K, or is left out if it's over 0.04 eV away and flat in some direction. A polaron's mass is the conductivity mass times the factor that Feynman's whole solution gives for the ellipsoid that best fits its band.", "With so narrow a calculated gap, ε∞ and a light band's mass can be far off, and the polarons' values with them."]}, "run_times": {"this_property": ["r²SCAN+rVV10 finite-difference Γ-point phonons with their ground state (10 atoms, 96 k-points): 2.3 min on 16 vCPUs (AMD EPYC).", "r²SCAN DFPT permittivity and Born charges with their ground state (10 atoms, 96 k-points, further k-points of its own for the field's response): 43 s on 16 vCPUs (AMD EPYC).", "r²SCAN+rVV10 single point with band energies, 2 runs (10 atoms, 96 k-points): 11 s (bands at 105 k-points) and 17 s (bands at 196 k-points) on 16 vCPUs (AMD EPYC).", "r²SCAN+rVV10 single point with band energies (10 atoms, 96 k-points, bands at 197 k-points): 1.7 min on 4 vCPUs (Intel Xeon).", "Together these used 62 vCPU-minutes."]}}